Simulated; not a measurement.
{"formula": "LuCoC2", "space_group": "Amm2", "property": "sound speeds, the Debye temperature, and rough estimates of the thermal conductivity", "method": {"name": "Christoffel's equation for sound, starting from the crystal as relaxed in rev-vdW-DF2", "program": "VASP 6.6.1", "run_in": "rev-vdW-DF2", "by_quantity": ["Debye temperature, longitudinal speed of sound, transverse speed of sound: rev-vdW-DF2, from the elastic constants"], "in_general": "The elastic constants, from strained cells in the ground state's own method, give the speeds and the Debye temperature. Cahill's model gives the conductivity of a glass, and Slack's formula a rough one for the crystal, with no scattering calculated and the anharmonicity guessed from Poisson's ratio. In our test on 51 measured crystals, with r²SCAN's elastic constants, Slack's was typically off by a factor of 2.6, either way. The ground state's own program gives the stresses. Our own scripts fit the elastic constants to them, and apply the published formulas."}, "values": {"longitudinal_sound_speed_of_a_polycrystal_in_km/s": 5.82, "shear_sound_speed_of_a_polycrystal_in_km/s": 3.31, "Debye_mean_of_the_sound_speeds_in_km/s": 3.64, "highest_sound_speed_in_any_direction_in_km/s": 6.85, "lowest_sound_speed_in_any_direction_in_km/s": 3.03, "acoustic_impedance_of_a_polycrystal_in_MRayl": 55.2, "Debye_temperature_from_the_elastic_constants_in_K": 483, "least_lattice_thermal_conductivity_at_300_K_by_Cahill's_model_in_W/(m_K)": 1.17, "lattice_thermal_conductivity_at_300_K_by_Slack's_formula_in_W/(m_K)": null}, "structure": {"cell": {"a": 3.416, "b": 4.461, "c": 5.924}, "sites": [["Lu", "2a", 0, 0, 0], ["Co", "2b", 0.5, 0, 0.3824], ["C", "4e", 0.5, 0.1546, 0.6933]], "relaxed_in": "rev-vdW-DF2", "starting_structure": "a calculated one from the Materials Project"}, "notes_on_the_results": {"notes": ["Sound, from the elastic constants by VASP's rev-vdW-DF2: in a polycrystal 5.82 km/s lengthwise and 3.31 in shear, from a bulk modulus of 183 GPa, a shear modulus of 104 GPa and a density of 9.49 g/cm³. Its acoustic impedance is 55.2 MRayl.", "The three waves' speeds in km/s are 4.90, 3.09 and 3.06 along a; 6.76, 3.85 and 3.06 along b; 6.11, 3.85 and 3.09 along c. Over all directions they range from 3.03 to 6.85.", "Debye temperature: 483 K, from a mean speed of 3.64 km/s, which is over the single crystal's directions and weights the slowest waves most.", "Cahill's model gives 1.17 W/(m K) at 300 K for the conductivity that its lattice would have as a glass, which is roughly the least that it could have.", "In rev-vdW-DF2 it is a metal, whose electrons carry and scatter heat, so Slack's estimate is left out."]}, "run_times": {"this_calculation": ["The learned potential PET-OMat, finite-difference Hessian to precondition DFT's relaxation, 6 runs (4 atoms): 8 to 10 s each on 4 vCPUs (Intel Xeon), summing to 54 s.", "VASP, rev-vdW-DF2 relaxation in a fixed cell for the elastic constants, 6 runs (4 atoms, 8,800 k-points): from 53 min (3 steps) to 62 min (4 steps) on 16 vCPUs, summing to 5.7 h.", "Together these used 92 vCPU-hours."]}}